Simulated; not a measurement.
{"formula": "Al4GeO8", "space_group": "C2/m", "property": "vacancy", "of": {"defect": "O vacancy", "site": ["O", "4i", 0.1651, 0, 0.2205], "charge": 0}, "method": {"name": "r²SCAN supercell, relaxed in a fixed cell", "program": "dft", "known_error": "In 25 pure metals the vacancy's energy was 0.3 eV from the measured one on average and up to 1.1 eV off, and O's in twelve oxides 0.8 eV and up to 1.9; no alloy or metallic compound was checked, and of magnetic compounds only two oxides, whose O vacancies were 0.3 and 0.9 eV too high."}, "notes": ["It is in a supercell of 104 atoms that repeats every 10.8 Å.", "In the compound the chemical potential of O is at most its element's, and wherever it is lower, the vacancy costs less by as much.", "Only the neutral defect was calculated, though in a crystal with a gap a charged one may cost less.", "An element's sites are numbered in the order in which the structure lists them.", "The remaining notes are on the crystal's structure and ground state.", "The gap in r²SCAN is typically 20 to 30% too narrow, by our tests."], "structure": {"cell": {"a": 11.731, "b": 2.911, "c": 9.144, "beta": 124.61}, "sites": [["Al", "4i", 0.2396, 0, 0.6357], ["Al", "4i", 0.4622, 0, 0.2856], ["Ge", "2a", 0, 0, 0], ["O", "4i", 0.1072, 0, 0.69], ["O", "4i", 0.1651, 0, 0.2205], ["O", "4i", 0.3557, 0, 0.5403], ["O", "4i", 0.4386, 0, 0.0773]], "relaxed_in": "r²SCAN", "starting_structure": "a calculated one, made by putting other elements into a structure from the Materials Project or the Crystallography Open Database and relaxing it with the learned potential PET-OMat"}, "values": {"formation_energy_with_its_atom_put_in_its_element_eV": 5.84, "the_same_with_no_atom_moved_eV": 6.51, "element_as": "O₂ molecules", "change_of_net_moment_muB": 0.0}, "ground_state": {"method": "r²SCAN", "program": "dft", "energy_above_hull_meV_per_atom": 16, "magnetic_order": "none"}, "notes_on_the_results": {"notes": ["Of the sites that DFT relaxed, the cheapest is O2.", "Relaxing moves the nearest atoms: 1 Ge by 0.25 Å inwards; 2 Al by 0.11 Å outwards.", "The crystal's gap in r²SCAN is 4.80 eV, and the vacancy leaves 2.0 electrons in it, about 1.6 eV above the valence band.", "A learned potential (PET-OMat) gave DFT its first guesses, and found no other low minimum by pushing the atoms around this vacancy. Also relaxed: O4, 0.05 eV higher (its largest move is Al's 0.16 Å and its highest filled level lies about 1.3 eV above the valence band); O1, 0.90 eV higher (its largest move is Al's 0.15 Å and its highest filled level lies about 1.2 eV above the valence band). A further site was relaxed only with that potential, which puts O3 higher, though it can misrank them."]}, "run_times": {"this_property": ["The learned potential PET-OMat, relaxations of a supercell with a vacancy (103 atoms, 4 defect positions): 78 s on 16 vCPUs (AMD EPYC).", "r²SCAN relaxation in a fixed cell, 4 runs (9 k-points): from 28 s (103 atoms, 5 steps) to 30 s (104 atoms, 5 steps) on 16 vCPUs (AMD EPYC), summing to 2.0 min.", "r²SCAN single point, 11 runs (103 atoms): from 19 s (9 k-points) to 42 s (9 k-points, spin-polarised) on 16 vCPUs (AMD EPYC), summing to 5.6 min.", "r²SCAN single point, 2 runs (13 atoms): 12 s (72 k-points) and 17 s (128 k-points) on 4 vCPUs (AMD EPYC).", "Together these used 2.4 vCPU-hours.", "Its runs, timed or not, include those on the perfect crystal, but not any shared ones behind its element's energy."]}}